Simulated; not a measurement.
{"series": "on α-cristobalite SiO₂(101) with 4.9 single silanols per nm²: SiCl₄ binds at O–H and loses Cl as HCl, with or without a helper, whose own adsorption counts in energies from the gas", "what_changes": "the helping molecule", "about": "These values are gathered from the members' own records, and the series may have further members that aren't given here. A pair of members is compared in the methods that have both. The methods disagree on it if two put it in opposite orders, each by more than any stated margin, and it's otherwise too close to tell if one is within that margin. Signs are counted likewise. A percentage is null where the mean size is within the margin. Agreement between methods doesn't show that they're right.", "quantities": [{"quantity": "the barrier from the lowest earlier minimum on the surface to the saddle, in eV", "methods_and_checks": ["Plane-wave PAW DFT on slabs in VASP 6.6.1, with no zero-point terms. A learned potential proposed the structures, r²SCAN+rVV10 converged them, and any other method is a single point on those. This sort of step missed our check against measurements. Against 4 measured apparent activation energies, of silanes with silica's OH and of water with Al–CH₃, with zero-point terms added, r²SCAN+rVV10 was off by 0.27 eV on average (31% of their mean size), and too low in 2. On the same structures the error was 0.26 eV (30%) in HSE06-D3(BJ), 0.28 eV (33%) in rev-vdW-DF2, 0.48 eV (56%) in RPBE. Of 5 differences over 0.3 eV between those cases, r²SCAN+rVV10 had the right sign in 3, and was off by 0.45 eV (55%) on average. One reference was measured in supercritical CO₂, and one is our slope through two measured rates. No barrier of a metal precursor, or on a nitride, was checked. As a rough test of energies, one molecule's ligand exchanges in r²SCAN+rVV10 released this share of a whole cycle's measured heat, which includes the film's condensation: 72% for Al₂O₃. These checks, and any counts of repeated searches, are from calculations in our DFT code, another code. On our DFT code's structures for 81 cases, VASP's barriers and energies differed from that code's by a mean 0.016 eV in r²SCAN+rVV10 (1.4% of their mean size), by 0.009 eV or less in HSE06-D3(BJ) and RPBE (under 1%), and by 0.031 eV in rev-vdW-DF2 (3%). In the 38 quickest of 64 cases that were repeated whole, r²SCAN+rVV10's values differed by a median 0.013 eV (1%). But three of those searches ended with another path or site, and had values up to fourfold, or 1.5 eV, apart. RPBE has no dispersion term, so can put a state that dispersion binds, as it does a large adsorbed molecule, far too high. The methods' agreement is therefore also counted without it. A value “on a cluster” is a hybrid's on the slab, corrected to the named method on a cluster that is cut from it, and so isn't independent of that hybrid's."], "members": [{"member": "one H₂O from the gas, which passes the proton on", "note": "Its own record lists a doubt.", "r²SCAN+rVV10": 0.77, "CCSD(T) on a cluster": 0.88, "HSE06-D3(BJ)": 0.81, "rev-vdW-DF2": 0.76, "RPBE": 1.12, "ωB97M-V on a cluster": 0.79}, {"member": "one MeNH₂ from the gas, which leaves bound to the hydrogen halide", "r²SCAN+rVV10": 0.47, "CCSD(T) on a cluster": 0.59, "HSE06-D3(BJ)": 0.48, "rev-vdW-DF2": 0.43, "RPBE": 0.62, "ωB97M-V on a cluster": 0.51}, {"member": "one NH₃ from the gas, which leaves bound to the hydrogen halide", "r²SCAN+rVV10": 0.42, "CCSD(T) on a cluster": 0.45, "HSE06-D3(BJ)": 0.4, "rev-vdW-DF2": 0.39, "RPBE": 0.58, "ωB97M-V on a cluster": 0.38}, {"member": "one NMe₃ from the gas, which leaves bound to the hydrogen halide", "note": "Its own record lists a doubt.", "r²SCAN+rVV10": 0.74, "CCSD(T) on a cluster": 0.81, "HSE06-D3(BJ)": 0.78, "rev-vdW-DF2": 0.74, "RPBE": 1.3, "ωB97M-V on a cluster": 0.76}, {"member": "one pyridine from the gas, which leaves bound to the hydrogen halide", "r²SCAN+rVV10": 0.66, "HSE06-D3(BJ)": 0.68, "rev-vdW-DF2": 0.64, "RPBE": 0.86, "ωB97M-V on a cluster": 0.64}], "agreement": {"margin": 0.03, "all methods but CCSD(T) on a cluster and RPBE and ωB97M-V on a cluster": {"on_each_member's_sign": {"agree": 5, "disagree": 0}, "on_each_pair's_order": {"agree": 9, "disagree": 0, "too_close_to_tell": 1}}, "all methods": {"on_each_member's_sign": {"agree": 5, "disagree": 0}, "on_each_pair's_order": {"agree": 9, "disagree": 1}}, "HSE06-D3(BJ) against r²SCAN+rVV10": {"on_each_member's_sign": {"agree": 5, "disagree": 0}, "on_each_pair's_order": {"agree": 9, "disagree": 0, "too_close_to_tell": 1}, "mean_difference": 0.018, "mean_absolute_difference_as_percent_of_the_mean_size": 4.2, "mean_absolute_difference_in_changes_between_members_as_percent_of_their_mean_size": 15.5}, "rev-vdW-DF2 against r²SCAN+rVV10": {"on_each_member's_sign": {"agree": 5, "disagree": 0}, "on_each_pair's_order": {"agree": 9, "disagree": 0, "too_close_to_tell": 1}, "mean_difference": -0.02, "mean_absolute_difference_as_percent_of_the_mean_size": 3.3, "mean_absolute_difference_in_changes_between_members_as_percent_of_their_mean_size": 10.3}, "RPBE against r²SCAN+rVV10": {"on_each_member's_sign": {"agree": 5, "disagree": 0}, "on_each_pair's_order": {"agree": 9, "disagree": 0, "too_close_to_tell": 1}, "mean_difference": 0.284, "mean_absolute_difference_as_percent_of_the_mean_size": 46.4, "mean_absolute_difference_in_changes_between_members_as_percent_of_their_mean_size": 104.1}, "ωB97M-V on a cluster against r²SCAN+rVV10": {"on_each_member's_sign": {"agree": 5, "disagree": 0}, "on_each_pair's_order": {"agree": 9, "disagree": 0, "too_close_to_tell": 1}, "mean_difference": 0.004, "mean_absolute_difference_as_percent_of_the_mean_size": 4.6, "mean_absolute_difference_in_changes_between_members_as_percent_of_their_mean_size": 20.6}, "CCSD(T) on a cluster against r²SCAN+rVV10": {"on_each_member's_sign": {"agree": 4, "disagree": 0}, "on_each_pair's_order": {"agree": 5, "disagree": 0, "too_close_to_tell": 1}, "mean_difference": 0.0825, "mean_absolute_difference_as_percent_of_the_mean_size": 13.8, "mean_absolute_difference_in_changes_between_members_as_percent_of_their_mean_size": 23.5}}}, {"quantity": "the largest rise on the whole way from the reactants to the products, any desorption included, in eV", "methods_and_checks": ["Plane-wave PAW DFT on slabs in VASP 6.6.1, with no zero-point terms. A learned potential proposed the structures, r²SCAN+rVV10 converged them, and any other method is a single point on those. This sort of step missed our check against measurements. Against 4 measured apparent activation energies, of silanes with silica's OH and of water with Al–CH₃, with zero-point terms added, r²SCAN+rVV10 was off by 0.27 eV on average (31% of their mean size), and too low in 2. On the same structures the error was 0.26 eV (30%) in HSE06-D3(BJ), 0.28 eV (33%) in rev-vdW-DF2, 0.48 eV (56%) in RPBE. Of 5 differences over 0.3 eV between those cases, r²SCAN+rVV10 had the right sign in 3, and was off by 0.45 eV (55%) on average. One reference was measured in supercritical CO₂, and one is our slope through two measured rates. No barrier of a metal precursor, or on a nitride, was checked. As a rough test of energies, one molecule's ligand exchanges in r²SCAN+rVV10 released this share of a whole cycle's measured heat, which includes the film's condensation: 72% for Al₂O₃. These checks, and any counts of repeated searches, are from calculations in our DFT code, another code. On our DFT code's structures for 81 cases, VASP's barriers and energies differed from that code's by a mean 0.016 eV in r²SCAN+rVV10 (1.4% of their mean size), by 0.009 eV or less in HSE06-D3(BJ) and RPBE (under 1%), and by 0.031 eV in rev-vdW-DF2 (3%). In the 38 quickest of 64 cases that were repeated whole, r²SCAN+rVV10's values differed by a median 0.013 eV (1%). But three of those searches ended with another path or site, and had values up to fourfold, or 1.5 eV, apart. RPBE has no dispersion term, so can put a state that dispersion binds, as it does a large adsorbed molecule, far too high. The methods' agreement is therefore also counted without it. A value “on a cluster” is a hybrid's on the slab, corrected to the named method on a cluster that is cut from it, and so isn't independent of that hybrid's."], "members": [{"member": "one H₂O from the gas, which passes the proton on", "note": "Other bonds changed too, so its value isn't this step's."}, {"member": "one MeNH₂ from the gas, which leaves bound to the hydrogen halide", "r²SCAN+rVV10": 1.58, "CCSD(T) on a cluster": 1.63, "HSE06-D3(BJ)": 1.57, "rev-vdW-DF2": 1.51, "RPBE": 0.62, "ωB97M-V on a cluster": 1.69}, {"member": "one NH₃ from the gas, which leaves bound to the hydrogen halide", "r²SCAN+rVV10": 1.24, "CCSD(T) on a cluster": 1.19, "HSE06-D3(BJ)": 1.21, "rev-vdW-DF2": 1.14, "RPBE": 0.58, "ωB97M-V on a cluster": 1.28}, {"member": "one NMe₃ from the gas, which leaves bound to the hydrogen halide", "note": "Its own record lists a doubt.", "r²SCAN+rVV10": 1.4, "CCSD(T) on a cluster": 1.51, "HSE06-D3(BJ)": 1.46, "rev-vdW-DF2": 1.33, "RPBE": 1.3, "ωB97M-V on a cluster": 1.53}, {"member": "one pyridine from the gas, which leaves bound to the hydrogen halide", "r²SCAN+rVV10": 1.27, "HSE06-D3(BJ)": 1.31, "rev-vdW-DF2": 1.17, "RPBE": 0.91, "ωB97M-V on a cluster": 1.39}], "agreement": {"margin": 0.03, "all methods but CCSD(T) on a cluster and RPBE and ωB97M-V on a cluster": {"on_each_member's_sign": {"agree": 4, "disagree": 0}, "on_each_pair's_order": {"agree": 5, "disagree": 0, "too_close_to_tell": 1}}, "all methods": {"on_each_member's_sign": {"agree": 4, "disagree": 0}, "on_each_pair's_order": {"agree": 3, "disagree": 2, "too_close_to_tell": 1}}, "HSE06-D3(BJ) against r²SCAN+rVV10": {"on_each_member's_sign": {"agree": 4, "disagree": 0}, "on_each_pair's_order": {"agree": 5, "disagree": 0, "too_close_to_tell": 1}, "mean_difference": 0.015, "mean_absolute_difference_as_percent_of_the_mean_size": 2.6, "mean_absolute_difference_in_changes_between_members_as_percent_of_their_mean_size": 27.8}, "rev-vdW-DF2 against r²SCAN+rVV10": {"on_each_member's_sign": {"agree": 4, "disagree": 0}, "on_each_pair's_order": {"agree": 5, "disagree": 0, "too_close_to_tell": 1}, "mean_difference": -0.085, "mean_absolute_difference_as_percent_of_the_mean_size": 6.2, "mean_absolute_difference_in_changes_between_members_as_percent_of_their_mean_size": 10.4}, "RPBE against r²SCAN+rVV10": {"on_each_member's_sign": {"agree": 4, "disagree": 0}, "on_each_pair's_order": {"agree": 3, "disagree": 2, "too_close_to_tell": 1}, "mean_difference": -0.52, "mean_absolute_difference_as_percent_of_the_mean_size": 37.9, "mean_absolute_difference_in_changes_between_members_as_percent_of_their_mean_size": 250.4}, "ωB97M-V on a cluster against r²SCAN+rVV10": {"on_each_member's_sign": {"agree": 4, "disagree": 0}, "on_each_pair's_order": {"agree": 5, "disagree": 0, "too_close_to_tell": 1}, "mean_difference": 0.1, "mean_absolute_difference_as_percent_of_the_mean_size": 7.3, "mean_absolute_difference_in_changes_between_members_as_percent_of_their_mean_size": 24.3}, "CCSD(T) on a cluster against r²SCAN+rVV10": {"on_each_member's_sign": {"agree": 3, "disagree": 0}, "on_each_pair's_order": {"agree": 3, "disagree": 0}, "mean_difference": 0.0367, "mean_absolute_difference_as_percent_of_the_mean_size": 5.0, "mean_absolute_difference_in_changes_between_members_as_percent_of_their_mean_size": 47.1}}}, {"quantity": "the saddle's energy from the gas, in eV", "methods_and_checks": ["Plane-wave PAW DFT on slabs in VASP 6.6.1, with no zero-point terms. A learned potential proposed the structures, r²SCAN+rVV10 converged them, and any other method is a single point on those. This sort of step missed our check against measurements. Against 4 measured apparent activation energies, of silanes with silica's OH and of water with Al–CH₃, with zero-point terms added, r²SCAN+rVV10 was off by 0.27 eV on average (31% of their mean size), and too low in 2. On the same structures the error was 0.26 eV (30%) in HSE06-D3(BJ), 0.28 eV (33%) in rev-vdW-DF2, 0.48 eV (56%) in RPBE. Of 5 differences over 0.3 eV between those cases, r²SCAN+rVV10 had the right sign in 3, and was off by 0.45 eV (55%) on average. One reference was measured in supercritical CO₂, and one is our slope through two measured rates. No barrier of a metal precursor, or on a nitride, was checked. As a rough test of energies, one molecule's ligand exchanges in r²SCAN+rVV10 released this share of a whole cycle's measured heat, which includes the film's condensation: 72% for Al₂O₃. These checks, and any counts of repeated searches, are from calculations in our DFT code, another code. On our DFT code's structures for 81 cases, VASP's barriers and energies differed from that code's by a mean 0.016 eV in r²SCAN+rVV10 (1.4% of their mean size), by 0.009 eV or less in HSE06-D3(BJ) and RPBE (under 1%), and by 0.031 eV in rev-vdW-DF2 (3%). In the 38 quickest of 64 cases that were repeated whole, r²SCAN+rVV10's values differed by a median 0.013 eV (1%). But three of those searches ended with another path or site, and had values up to fourfold, or 1.5 eV, apart. RPBE has no dispersion term, so can put a state that dispersion binds, as it does a large adsorbed molecule, far too high. The methods' agreement is therefore also counted without it. A value “on a cluster” is a hybrid's on the slab, corrected to the named method on a cluster that is cut from it, and so isn't independent of that hybrid's."], "members": [{"member": "one H₂O from the gas, which passes the proton on", "note": "Its own record lists a doubt.", "r²SCAN+rVV10": -0.43, "CCSD(T) on a cluster": -0.3, "HSE06-D3(BJ)": -0.42, "rev-vdW-DF2": -0.33, "RPBE": 1.0, "ωB97M-V on a cluster": -0.41}, {"member": "one MeNH₂ from the gas, which leaves bound to the hydrogen halide", "r²SCAN+rVV10": -0.9, "CCSD(T) on a cluster": -0.79, "HSE06-D3(BJ)": -0.92, "rev-vdW-DF2": -0.87, "RPBE": 0.48, "ωB97M-V on a cluster": -0.87}, {"member": "one NH₃ from the gas, which leaves bound to the hydrogen halide", "r²SCAN+rVV10": -0.8, "CCSD(T) on a cluster": -0.7, "HSE06-D3(BJ)": -0.87, "rev-vdW-DF2": -0.76, "RPBE": 0.43, "ωB97M-V on a cluster": -0.8}, {"member": "one NMe₃ from the gas, which leaves bound to the hydrogen halide", "note": "Its own record lists a doubt.", "r²SCAN+rVV10": -0.6, "CCSD(T) on a cluster": -0.58, "HSE06-D3(BJ)": -0.64, "rev-vdW-DF2": -0.57, "RPBE": 1.24, "ωB97M-V on a cluster": -0.64}, {"member": "one pyridine from the gas, which leaves bound to the hydrogen halide", "r²SCAN+rVV10": -0.71, "HSE06-D3(BJ)": -0.8, "rev-vdW-DF2": -0.68, "RPBE": 0.91, "ωB97M-V on a cluster": -0.74}], "agreement": {"margin": 0.03, "all methods but CCSD(T) on a cluster and RPBE and ωB97M-V on a cluster": {"on_each_member's_sign": {"agree": 5, "disagree": 0}, "on_each_pair's_order": {"agree": 10, "disagree": 0}}, "all methods": {"on_each_member's_sign": {"agree": 0, "disagree": 5}, "on_each_pair's_order": {"agree": 8, "disagree": 2}}, "HSE06-D3(BJ) against r²SCAN+rVV10": {"on_each_member's_sign": {"agree": 5, "disagree": 0}, "on_each_pair's_order": {"agree": 10, "disagree": 0}, "mean_difference": -0.042, "mean_absolute_difference_as_percent_of_the_mean_size": 6.7, "mean_absolute_difference_in_changes_between_members_as_percent_of_their_mean_size": 21.9}, "rev-vdW-DF2 against r²SCAN+rVV10": {"on_each_member's_sign": {"agree": 5, "disagree": 0}, "on_each_pair's_order": {"agree": 10, "disagree": 0}, "mean_difference": 0.046, "mean_absolute_difference_as_percent_of_the_mean_size": 6.7, "mean_absolute_difference_in_changes_between_members_as_percent_of_their_mean_size": 13.2}, "RPBE against r²SCAN+rVV10": {"on_each_member's_sign": {"agree": 0, "disagree": 5}, "on_each_pair's_order": {"agree": 8, "disagree": 2}, "mean_difference": 1.5, "mean_absolute_difference_as_percent_of_the_mean_size": 218.0, "mean_absolute_difference_in_changes_between_members_as_percent_of_their_mean_size": 128.1}, "ωB97M-V on a cluster against r²SCAN+rVV10": {"on_each_member's_sign": {"agree": 5, "disagree": 0}, "on_each_pair's_order": {"agree": 10, "disagree": 0}, "mean_difference": -0.004, "mean_absolute_difference_as_percent_of_the_mean_size": 3.5, "mean_absolute_difference_in_changes_between_members_as_percent_of_their_mean_size": 16.7}, "CCSD(T) on a cluster against r²SCAN+rVV10": {"on_each_member's_sign": {"agree": 4, "disagree": 0}, "on_each_pair's_order": {"agree": 6, "disagree": 0}, "mean_difference": 0.09, "mean_absolute_difference_as_percent_of_the_mean_size": 13.2, "mean_absolute_difference_in_changes_between_members_as_percent_of_their_mean_size": 21.1}}}, {"quantity": "the adsorption energy, in eV", "methods_and_checks": ["Plane-wave PAW DFT on slabs in VASP 6.6.1, with no zero-point terms. A learned potential proposed the structures, r²SCAN+rVV10 converged them, and any other method is a single point on those. This sort of step missed our check against measurements. Against 4 measured apparent activation energies, of silanes with silica's OH and of water with Al–CH₃, with zero-point terms added, r²SCAN+rVV10 was off by 0.27 eV on average (31% of their mean size), and too low in 2. On the same structures the error was 0.26 eV (30%) in HSE06-D3(BJ), 0.28 eV (33%) in rev-vdW-DF2, 0.48 eV (56%) in RPBE. Of 5 differences over 0.3 eV between those cases, r²SCAN+rVV10 had the right sign in 3, and was off by 0.45 eV (55%) on average. One reference was measured in supercritical CO₂, and one is our slope through two measured rates. No barrier of a metal precursor, or on a nitride, was checked. As a rough test of energies, one molecule's ligand exchanges in r²SCAN+rVV10 released this share of a whole cycle's measured heat, which includes the film's condensation: 72% for Al₂O₃. These checks, and any counts of repeated searches, are from calculations in our DFT code, another code. On our DFT code's structures for 81 cases, VASP's barriers and energies differed from that code's by a mean 0.016 eV in r²SCAN+rVV10 (1.4% of their mean size), by 0.009 eV or less in HSE06-D3(BJ) and RPBE (under 1%), and by 0.031 eV in rev-vdW-DF2 (3%). In the 38 quickest of 64 cases that were repeated whole, r²SCAN+rVV10's values differed by a median 0.013 eV (1%). But three of those searches ended with another path or site, and had values up to fourfold, or 1.5 eV, apart. RPBE has no dispersion term, so can put a state that dispersion binds, as it does a large adsorbed molecule, far too high. The methods' agreement is therefore also counted without it. A value “on a cluster” is a hybrid's on the slab, corrected to the named method on a cluster that is cut from it, and so isn't independent of that hybrid's."], "members": [{"member": "one H₂O from the gas, which passes the proton on", "note": "Its own record lists a doubt.", "r²SCAN+rVV10": -1.21, "CCSD(T) on a cluster": -1.17, "HSE06-D3(BJ)": -1.23, "rev-vdW-DF2": -1.1, "RPBE": -0.12, "ωB97M-V on a cluster": -1.19}, {"member": "one MeNH₂ from the gas, which leaves bound to the hydrogen halide", "r²SCAN+rVV10": -1.37, "CCSD(T) on a cluster": -1.38, "HSE06-D3(BJ)": -1.39, "rev-vdW-DF2": -1.3, "RPBE": -0.14, "ωB97M-V on a cluster": -1.38}, {"member": "one NH₃ from the gas, which leaves bound to the hydrogen halide", "r²SCAN+rVV10": -1.22, "CCSD(T) on a cluster": -1.15, "HSE06-D3(BJ)": -1.27, "rev-vdW-DF2": -1.15, "RPBE": -0.15, "ωB97M-V on a cluster": -1.17}, {"member": "one NMe₃ from the gas, which leaves bound to the hydrogen halide", "note": "Its own record lists a doubt.", "r²SCAN+rVV10": -1.34, "CCSD(T) on a cluster": -1.39, "HSE06-D3(BJ)": -1.42, "rev-vdW-DF2": -1.31, "RPBE": -0.06, "ωB97M-V on a cluster": -1.4}, {"member": "one pyridine from the gas, which leaves bound to the hydrogen halide", "r²SCAN+rVV10": -1.38, "HSE06-D3(BJ)": -1.47, "rev-vdW-DF2": -1.31, "RPBE": 0.04, "ωB97M-V on a cluster": -1.37}], "agreement": {"margin": 0.03, "all methods but CCSD(T) on a cluster and RPBE and ωB97M-V on a cluster": {"on_each_member's_sign": {"agree": 5, "disagree": 0}, "on_each_pair's_order": {"agree": 6, "disagree": 0, "too_close_to_tell": 4}}, "all methods": {"on_each_member's_sign": {"agree": 4, "disagree": 1}, "on_each_pair's_order": {"agree": 0, "disagree": 6, "too_close_to_tell": 4}}, "HSE06-D3(BJ) against r²SCAN+rVV10": {"on_each_member's_sign": {"agree": 5, "disagree": 0}, "on_each_pair's_order": {"agree": 7, "disagree": 0, "too_close_to_tell": 3}, "mean_difference": -0.052, "mean_absolute_difference_as_percent_of_the_mean_size": 4.0, "mean_absolute_difference_in_changes_between_members_as_percent_of_their_mean_size": 40.8}, "rev-vdW-DF2 against r²SCAN+rVV10": {"on_each_member's_sign": {"agree": 5, "disagree": 0}, "on_each_pair's_order": {"agree": 6, "disagree": 0, "too_close_to_tell": 4}, "mean_difference": 0.07, "mean_absolute_difference_as_percent_of_the_mean_size": 5.4, "mean_absolute_difference_in_changes_between_members_as_percent_of_their_mean_size": 32.7}, "RPBE against r²SCAN+rVV10": {"on_each_member's_sign": {"agree": 4, "disagree": 1}, "on_each_pair's_order": {"agree": 0, "disagree": 5, "too_close_to_tell": 5}, "mean_difference": 1.22, "mean_absolute_difference_as_percent_of_the_mean_size": 93.4, "mean_absolute_difference_in_changes_between_members_as_percent_of_their_mean_size": 181.6}, "ωB97M-V on a cluster against r²SCAN+rVV10": {"on_each_member's_sign": {"agree": 5, "disagree": 0}, "on_each_pair's_order": {"agree": 6, "disagree": 0, "too_close_to_tell": 4}, "mean_difference": 0.002, "mean_absolute_difference_as_percent_of_the_mean_size": 2.3, "mean_absolute_difference_in_changes_between_members_as_percent_of_their_mean_size": 51.0}, "CCSD(T) on a cluster against r²SCAN+rVV10": {"on_each_member's_sign": {"agree": 4, "disagree": 0}, "on_each_pair's_order": {"agree": 4, "disagree": 0, "too_close_to_tell": 2}, "mean_difference": 0.0125, "mean_absolute_difference_as_percent_of_the_mean_size": 3.3, "mean_absolute_difference_in_changes_between_members_as_percent_of_their_mean_size": 68.3}}}, {"quantity": "the reaction energy, in eV", "methods_and_checks": ["Plane-wave PAW DFT on slabs in VASP 6.6.1, with no zero-point terms. A learned potential proposed the structures, r²SCAN+rVV10 converged them, and any other method is a single point on those. This sort of step missed our check against measurements. Against 4 measured apparent activation energies, of silanes with silica's OH and of water with Al–CH₃, with zero-point terms added, r²SCAN+rVV10 was off by 0.27 eV on average (31% of their mean size), and too low in 2. On the same structures the error was 0.26 eV (30%) in HSE06-D3(BJ), 0.28 eV (33%) in rev-vdW-DF2, 0.48 eV (56%) in RPBE. Of 5 differences over 0.3 eV between those cases, r²SCAN+rVV10 had the right sign in 3, and was off by 0.45 eV (55%) on average. One reference was measured in supercritical CO₂, and one is our slope through two measured rates. No barrier of a metal precursor, or on a nitride, was checked. As a rough test of energies, one molecule's ligand exchanges in r²SCAN+rVV10 released this share of a whole cycle's measured heat, which includes the film's condensation: 72% for Al₂O₃. These checks, and any counts of repeated searches, are from calculations in our DFT code, another code. On our DFT code's structures for 81 cases, VASP's barriers and energies differed from that code's by a mean 0.016 eV in r²SCAN+rVV10 (1.4% of their mean size), by 0.009 eV or less in HSE06-D3(BJ) and RPBE (under 1%), and by 0.031 eV in rev-vdW-DF2 (3%). In the 38 quickest of 64 cases that were repeated whole, r²SCAN+rVV10's values differed by a median 0.013 eV (1%). But three of those searches ended with another path or site, and had values up to fourfold, or 1.5 eV, apart. RPBE has no dispersion term, so can put a state that dispersion binds, as it does a large adsorbed molecule, far too high. The methods' agreement is therefore also counted without it. A value “on a cluster” is a hybrid's on the slab, corrected to the named method on a cluster that is cut from it, and so isn't independent of that hybrid's."], "members": [{"member": "one H₂O from the gas, which passes the proton on", "note": "Its own record lists a doubt.", "r²SCAN+rVV10": -0.53, "HSE06-D3(BJ)": -0.63, "rev-vdW-DF2": -0.47, "RPBE": -0.05}, {"member": "one MeNH₂ from the gas, which leaves bound to the hydrogen halide", "note": "In RPBE another of its products lies lower.", "r²SCAN+rVV10": -1.14, "HSE06-D3(BJ)": -1.18, "rev-vdW-DF2": -1.04, "RPBE": -0.45}, {"member": "one NH₃ from the gas, which leaves bound to the hydrogen halide", "r²SCAN+rVV10": -1.01, "HSE06-D3(BJ)": -1.08, "rev-vdW-DF2": -0.92, "RPBE": -0.39}, {"member": "one NMe₃ from the gas, which leaves bound to the hydrogen halide", "note": "Its own record lists a doubt.", "r²SCAN+rVV10": -1.32, "HSE06-D3(BJ)": -1.34, "rev-vdW-DF2": -1.19, "RPBE": -0.54}, {"member": "one pyridine from the gas, which leaves bound to the hydrogen halide", "r²SCAN+rVV10": -1.06, "HSE06-D3(BJ)": -1.12, "rev-vdW-DF2": -0.98, "RPBE": -0.4}], "agreement": {"margin": 0.03, "all methods but RPBE": {"on_each_member's_sign": {"agree": 5, "disagree": 0}, "on_each_pair's_order": {"agree": 10, "disagree": 0}}, "all methods": {"on_each_member's_sign": {"agree": 5, "disagree": 0}, "on_each_pair's_order": {"agree": 9, "disagree": 0, "too_close_to_tell": 1}}, "HSE06-D3(BJ) against r²SCAN+rVV10": {"on_each_member's_sign": {"agree": 5, "disagree": 0}, "on_each_pair's_order": {"agree": 10, "disagree": 0}, "mean_difference": -0.058, "mean_absolute_difference_as_percent_of_the_mean_size": 5.7, "mean_absolute_difference_in_changes_between_members_as_percent_of_their_mean_size": 11.1}, "rev-vdW-DF2 against r²SCAN+rVV10": {"on_each_member's_sign": {"agree": 5, "disagree": 0}, "on_each_pair's_order": {"agree": 10, "disagree": 0}, "mean_difference": 0.092, "mean_absolute_difference_as_percent_of_the_mean_size": 9.1, "mean_absolute_difference_in_changes_between_members_as_percent_of_their_mean_size": 9.4}, "RPBE against r²SCAN+rVV10": {"on_each_member's_sign": {"agree": 5, "disagree": 0}, "on_each_pair's_order": {"agree": 9, "disagree": 0, "too_close_to_tell": 1}, "mean_difference": 0.646, "mean_absolute_difference_as_percent_of_the_mean_size": 63.8, "mean_absolute_difference_in_changes_between_members_as_percent_of_their_mean_size": 39.2}}}]}